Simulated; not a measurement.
{"formula": "Sb2TeSe2", "space_group": "R3m", "property": "point defect", "of": {"defect": "Te on Sb's site", "site": ["Sb", "3a", 0, 0, 0]}, "method": {"name": "HSE06 supercell at one k-point, with the atoms held where r²SCAN+rVV10 left them after a search in PBEsol, and corrected for its size", "program": "VASP 6.6.1, with our DFT code for the band gap and the permittivities, and pydefect 0.10.1 for the correction", "known_error": "This sort of defect wasn't checked systematically, but donors' levels deeper than 0.1 eV were 0.3 eV from measured ones on average, and anion vacancies' 0.5 eV."}, "notes": ["A DX centre isn't ruled out, since the search has missed that deep state of charge −1 in other such donors. Only the nearest neighbours are listed, so longer bonds may be left out.", "A shallow level's depth isn't the hybrid's own, since the model takes its mass and permittivity from the study in r²SCAN.", "The remaining notes are on the crystal's structure and ground state.", "The ground state's two gaps alone don't show whether spin–orbit coupling has inverted the bands.", "Without spin–orbit coupling, a narrow gap in r²SCAN+rVV10 of a compound of Sb, Te, Hg or Tl can be too wide as well as too narrow.", "With spin–orbit coupling a gap in r²SCAN+rVV10 is usually too narrow, unless the bands are inverted, so it needn't be nearer the real one than the gap without."], "caution": "Some of these results are doubtful; see the notes after them.", "values": {"host_band_gap_eV": 0.64, "stable_charges": [1, 0], "transition_levels": [{"charges": "+1/0", "above_valence_band_eV": 0.64, "below_conduction_band_eV": 0.0, "kind": "shallow donor"}]}, "structure": {"cell": {"a": 4.116, "c": 29.679}, "sites": [["Sb", "3a", 0, 0, 0], ["Sb", "3a", 0, 0, 0.2097], ["Te", "3a", 0, 0, 0.3928], ["Se", "3a", 0, 0, 0.6041], ["Se", "3a", 0, 0, 0.8258]], "relaxed_in": "r²SCAN+rVV10", "starting_structure": "a calculated one from the Materials Project"}, "ground_state": {"method": "r²SCAN+rVV10", "program": "our DFT code", "energy_above_hull_meV_per_atom": 9, "magnetic_order": "none"}, "notes_on_the_results": {"notes": ["Charges from +1 to −1 were calculated, in a supercell of 50 atoms whose images lie 10.9 Å apart. There, at one mean-value k-point, away from Γ, VASP relaxed nine defect structures with PBEsol, and then, with r²SCAN+rVV10, the best at each charge that the defect held. A relaxation stops, often at its first step in the second functional, once it is predicted to gain under 4 meV more in the first or 8 meV in the second, and that gain is counted. One that runs out of steps may have up to 50 meV left. The size correction (after Kumagai and Oba) uses a static permittivity of 21 to 189 by axis. Of two sites it is on the one that is lowest at a charge of +1, by 0.18 eV in PBEsol. Its other charges were started only there, and on another site its levels may differ.", "VASP then ran HSE06 on two of the defect's structures and on the perfect cell, with the atoms held. Those are the states that were stable in r²SCAN or might become so, and the hybrid hasn't tested any other charge. The valence-band top is the perfect cell's highest level, moved by r²SCAN's step from its k-point to the true top, and the gap of 0.6 eV is HSE06's by our DFT code. These values leave out spin–orbit coupling, which narrows the ground state's gap by 0.33 eV.", "As the Fermi level rises through the gap, the defect's charge goes from +1 to 0. (+1/0) is shallow: no deeper state of its electron was found, and a hydrogen-like model with a calculated band mass of 0.84 free-electron masses binds it by under 0.01 eV. No negative state was found to be stable in the gap.", "Counting from the valence-band top, the study from r²SCAN+rVV10's energies, in the same gap, has (+1/0) shallow, under 0.01 eV from the conduction-band bottom by a hydrogen-like model.", "At a charge of +1, it has 3 Te at 2.96 Å and 3 Se at 2.97 to 3.00 Å, where Sb had 3 Te at 2.96 Å and 3 Se at 3.02 Å.", "In HSE06 some of the charge is in a band at a charge of 0, so that state is left out.", "These further numbers aren't settled. A state at a charge of 0 isn't counted, since some of the charge is in a band. If it is counted, then by HSE06's own states, at +1 and 0, (+1/0) lies 0.03 eV inside the conduction band. The energy of so spread an electron depends on the cell. At its one k-point, the perfect crystal's lowest empty level lies 0.26 eV above the conduction-band bottom, and the electron gains up to 0.09 eV by exchange with itself.", "The remaining notes are on the crystal's structure and ground state.", "Learned potentials relaxed some other structures of this formula and put them higher, and DFT didn't calculate them, so one may still be lower."]}, "run_times": {"this_property": ["Our DFT code, r²SCAN single point, 2 runs (5 atoms): 7 s (100 k-points) and 10 s (338 k-points) on 4 vCPUs (AMD EPYC).", "Our DFT code, r²SCAN single point with band energies, 4 runs (5 atoms): from 7 s (144 k-points, bands at 4 k-points) to 17 s (200 k-points, bands at 104 k-points) on 4 vCPUs (AMD EPYC), summing to 45 s.", "Our DFT code, HSE06 single point with band energies (5 atoms, 121 k-points, bands at 8 k-points): 1.9 min on 16 vCPUs (AMD EPYC).", "Our DFT code, r²SCAN DFPT Γ-point phonons, permittivity and Born charges with their ground state (5 atoms, 338 k-points, 3,267-point k-mesh for the density and further k-points of its own for the field's response): 74 s on 16 vCPUs (AMD EPYC).", "pydefect, finite-size charge corrections, 9 runs: 2 to 4 s each on 4 vCPUs, summing to 30 s.", "Its runs, timed or not, include those on the perfect crystal, and the semilocal search for the defect's structures."]}}